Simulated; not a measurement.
{"formula": "Sr2Bi2O5", "space_group": "P2_1/m", "property": "elastic stiffness", "method": {"name": "r²SCAN, from the stresses under strains of about 1% with the atoms relaxed, at 0 K", "program": "dft", "known_error": "In our tests of r²SCAN on semiconductors and insulators without moments, the bulk modulus was typically 6% from the measured one (167 crystals), and the shear modulus 4%, mostly too high (57)."}, "notes": ["The constants are the independent ones, in Voigt's notation, with x along a and y in the plane of a and b.", "The first three moduli are a polycrystal's, as Hill's means of Reuss's and Voigt's bounds, and they give the sound speeds and the Debye temperature. The hydrostatic bulk modulus is a single crystal's, in the limit of zero pressure. The minimum conductivity is Cahill's estimate of what vibrations alone would carry in the same solid fully disordered, at high temperature, and isn't the crystal's.", "An elastically stable crystal can still have unstable vibrations.", "The values leave out spin–orbit coupling."], "structure": {"cell": {"a": 7.433, "b": 6.186, "c": 7.666, "beta": 104.49}, "sites": [["Sr", "2e", 0.1058, 0.25, 0.1495], ["Sr", "2e", 0.1325, 0.25, 0.6579], ["Bi", "2e", 0.617, 0.25, 0.0364], ["Bi", "2e", 0.6333, 0.25, 0.5256], ["O", "2e", 0.5162, 0.25, 0.7518], ["O", "4f", 0.1719, 0.5106, 0.4091], ["O", "4f", 0.1865, 0.5106, 0.9276]], "relaxed_in": "r²SCAN", "starting_structure": "a calculated one from the Materials Project"}, "values": {"bulk_modulus_GPa": 49.9, "shear_modulus_GPa": 28.4, "young_modulus_GPa": 71.5, "poisson_ratio": 0.26, "elastically_stable": true, "elastic_constants_GPa": {"C11": 63.5, "C12": 30.7, "C13": 23.7, "C22": 141, "C23": 35.2, "C33": 95.5, "C44": 23.5, "C55": 22.8, "C66": 31.5, "C15": -1.2, "C25": -2.2, "C35": -7.9, "C46": 1.1}, "density_g_per_cm3": 6.55, "hydrostatic_bulk_modulus_GPa": 46.5, "bulk_modulus_bounds_GPa": [46.5, 53.2], "shear_modulus_bounds_GPa": [27.1, 29.6], "universal_anisotropy_index": 0.59, "bulk_over_shear_modulus": 1.76, "young_moduli_along_x_y_z_GPa": [53.8, 119, 79.9], "linear_compressibilities_along_x_y_z_per_TPa": [11.9, 2.88, 6.72], "longitudinal_sound_speed_km_per_s": 3.66, "transverse_sound_speed_km_per_s": 2.08, "mean_sound_speed_km_per_s": 2.31, "debye_temperature_K": 258, "minimum_lattice_thermal_conductivity_W_per_m_K": 0.61}, "measured": ["Measured on Sr2Bi2O5 (phase not stated): density 6.628 g/cm³ (from XRD lattice parameters)."], "ground_state": {"method": "r²SCAN", "program": "dft", "energy_above_hull_meV_per_atom": 0, "magnetic_order": "none"}, "notes_on_the_results": {"notes": ["The remaining notes are on the crystal's structure and ground state.", "Without spin–orbit coupling, a wide gap in r²SCAN of an oxide of Bi is typically within about 10% of the measured edge of absorption."]}, "run_times": {"this_property": ["r²SCAN relaxation in a fixed cell for the elastic constants, 9 runs (18 atoms, 60 k-points): from 12 s (5 steps) to 25 s (4 steps) on 16 vCPUs (AMD EPYC), summing to 2.6 min."]}}